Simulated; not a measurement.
{"formula": "BaLu2Te4", "space_group": "Pnma", "property": "lattice thermal conductivity", "of": {"temperature_K": 600}, "method": {"name": "the phonons' Boltzmann equation with three-phonon, four-phonon and isotope scattering, and wave-like tunnelling between branches, on forces from r²SCAN+rVV10", "program": "The DFT code, phono3py 4.13 and FourPhonon 1.3, with our own scripts for the force constants", "known_error": "In our test of r²SCAN near 300 K on 44 crystals that are bonded in three dimensions, it lay typically 13% above single crystals' measured values and 50% above polycrystals', and one in ten was off by a factor of 2."}, "notes": ["The conductivity is a mean over directions, for the perfect lattice as it is at 0 K, whether or not that survives to this temperature.", "The force constants were fitted to the forces in 50 randomly displaced supercells, with Born charges found by perturbation theory with r²SCAN.", "The strongest bonds set the cubic forces' share, which says little of a loosely held atom.", "The carriers' medians are weighted by the heat that each mode carries, and that of the free path needn't be the product of the other two. These medians follow whichever modes still carry the heat, so more scattering can raise them.", "Branches are counted from the lowest at each wavevector.", "The phonons' mesh has 195 wavevectors, and a listed mode's share of the heat is that of all its equivalent wavevectors together. The modes nearest Γ also stand for the longer waves that the mesh misses, so their shares, and those of the lowest frequencies, depend on the mesh.", "Tunnelling between branches is in the conductivity, and is left out of the shares of the heat and of the medians.", "An element's sites are numbered in the order in which the structure lists them.", "Wavevectors q are in the reciprocal axes of the conventional cell.", "The values leave out spin–orbit coupling.", "The remaining notes are on the crystal's structure and ground state.", "Without spin–orbit coupling, a narrow gap in r²SCAN+rVV10 of a compound of Sb, Te, Hg or Tl can be too wide as well as too narrow.", "With spin–orbit coupling a gap in r²SCAN+rVV10 is usually too narrow, so it needn't be nearer the real one than the gap without."], "caution": "The crystal's structure or ground state is in some doubt; see the notes after the results.", "values": {"conductivity_W_per_m_K": 0.96, "conductivity_by_axis_W_per_m_K": {"a": 0.71, "b": 1.4, "c": 0.82}, "isotopically_pure_conductivity_W_per_m_K": 0.96, "conductivity_in_100_nm_grains_W_per_m_K": 0.8, "conductivity_by_axis_within_one_100_nm_grain_W_per_m_K": {"a": 0.59, "b": 1.1, "c": 0.67}, "frequency_below_which_heat_is_carried_in_100_nm_grains_cm-1": {"50%": 36, "90%": 85}, "percent_of_heat_by_the_lowest_three_branches_in_100_nm_grains": 42, "lattice_thermal_diffusivity_mm2_per_s": 0.79, "isochoric_heat_capacity_MJ_per_m3_K": 1.22, "heat_carriers": {"median_free_path_nm": 16, "median_speed_km_per_s": 1.6, "median_lifetime_ps": 8.6, "percent_of_heat_capacity_that_carries_half_the_heat": 1.1}, "frequency_below_which_heat_is_carried_cm-1": {"50%": 32, "90%": 77}, "percent_of_heat_by_frequency_cm-1": {"0 to 20": 27, "20 to 40": 37, "40 to 60": 21, "60 to 80": 6, "80 to 100": 4, "100 to 120": 2, "over 120": 3}, "percent_of_heat_by_branch": {"1": 18, "2": 16, "3": 15, "4": 10, "5": 6, "6": 3, "7 to 84": 32}, "modes_that_carry_the_most_heat": [{"branch": 3, "at": "q = (0, 1/13, 0)", "equivalent_wavevectors": 2, "frequency_cm-1": 20, "speed_km_per_s": 3.3, "lifetime_ps": 45, "percent_of_heat": 5.0}, {"branch": 4, "at": "q = (1/5, 0, 1/3)", "equivalent_wavevectors": 4, "frequency_cm-1": 28, "speed_km_per_s": 3.1, "lifetime_ps": 14, "percent_of_heat": 2.8}, {"branch": 1, "at": "q = (1/5, 1/13, 1/3)", "equivalent_wavevectors": 8, "frequency_cm-1": 18, "speed_km_per_s": 1.7, "lifetime_ps": 27, "percent_of_heat": 2.7}, {"branch": 3, "at": "q = (1/5, 1/13, 0)", "equivalent_wavevectors": 4, "frequency_cm-1": 25, "speed_km_per_s": 3.2, "lifetime_ps": 14, "percent_of_heat": 2.4}, {"branch": 2, "at": "q = (0, 1/13, 1/3)", "equivalent_wavevectors": 4, "frequency_cm-1": 16, "speed_km_per_s": 1.7, "lifetime_ps": 39, "percent_of_heat": 2.3}, {"branch": 4, "at": "q = (0, 0, 1/3)", "equivalent_wavevectors": 2, "frequency_cm-1": 24, "speed_km_per_s": 3.0, "lifetime_ps": 19, "percent_of_heat": 2.3}, {"branch": 5, "at": "q = (0, 1/13, 1/3)", "equivalent_wavevectors": 4, "frequency_cm-1": 32, "speed_km_per_s": 3.2, "lifetime_ps": 10, "percent_of_heat": 2.2}, {"branch": 3, "at": "q = (1/5, 0, 0)", "equivalent_wavevectors": 2, "frequency_cm-1": 17, "speed_km_per_s": 3.3, "lifetime_ps": 22, "percent_of_heat": 2.0}], "heat_capacity_weighted_anharmonic_linewidth_percent_of_frequency": 2.7, "cubic_forces_at_classical_thermal_displacements_percent_of_harmonic": 27, "four_phonon_percent_of_heat_carrying_phonons_scattering": 10, "tunnelling_percent_of_conductivity": 20}, "structure": {"cell": {"a": 13.57, "b": 4.386, "c": 15.948}, "sites": [["Ba", "4c", 0.238, 0.25, 0.1704], ["Lu", "4c", 0.0572, 0.25, 0.3902], ["Lu", "4c", 0.0815, 0.25, 0.9037], ["Te", "4c", 0.0907, 0.25, 0.575], ["Te", "4c", 0.2962, 0.25, 0.8438], ["Te", "4c", 0.3748, 0.25, 0.5284], ["Te", "4c", 0.4718, 0.25, 0.2843]], "relaxed_in": "r²SCAN+rVV10", "starting_structure": "a measured one from the Crystallography Open Database"}, "ground_state": {"method": "r²SCAN+rVV10", "program": "dft", "energy_above_hull_meV_per_atom": 0, "magnetic_order": "none"}, "notes_on_the_results": {"notes": ["The conductivity would be 11% higher without four-phonon scattering, and unchanged in the relaxation-time approximation.", "Our own correction for the longest sound waves, which phono3py's mesh samples poorly, gives 11% of the conductivity.", "The grains' walls are taken to scatter every phonon. The conductivity in grains includes 0.19 W/(m K) of tunnelling, which was calculated again with the walls' scattering added to the modes' widths. The values by axis within one grain include tunnelling.", "Tunnelling isn't calculated again for the mean values without four-phonon scattering and with one isotope of each element, but is held at 0.19 W/(m K).", "By the fitted force constants, the lowest optical mode at Γ is 31 cm⁻¹, moving the atoms mostly along a, with 48% of its kinetic energy on Te (16% on Te4 and 13% on Te2), 40% on Lu (24% on Lu1 and 16% on Lu2) and 12% on Ba; and the lowest mode of the waves that double the cell, at q = (0, 0, 1/2), is 17 cm⁻¹, moving the atoms mostly along a, with 51% of its kinetic energy on Te (13% on Te1 and 13% on Te4), 36% on Lu (19% on Lu1 and 18% on Lu2) and 13% on Ba. Under 40 cm⁻¹ the fit can be off by tens of cm⁻¹, and can hide a weak instability. A mode can be low because its atoms are heavy, so these shares needn't show which atom is held most loosely.", "A separate calculation of its harmonic spectrum, by frozen waves, found no imaginary mode at its own wavevectors.", "The remaining notes are on the crystal's structure and ground state.", "The ground state's band edges weren't searched for again with spin–orbit coupling, so its gap with that may be too wide."]}, "run_times": {"this_property": ["Drawing of randomly displaced supercells: 2 s on 4 vCPUs (AMD EPYC).", "r²SCAN+rVV10 single point, 54 runs: from 24 s (112 atoms, 1 k-point) to 4.5 min (140 atoms, 2×2×2 k-mesh) on 16 vCPUs, summing to 71 min.", "r²SCAN DFPT permittivity and Born charges with their ground state (28 atoms, 24 k-points, further k-points of its own for the field's response): 2.6 min on 16 vCPUs (AMD EPYC).", "phono3py and FourPhonon, phonon Boltzmann transport with three-phonon scattering and randomly sampled four-phonon processes, after a fit of force constants to given forces (28 atoms, 195 three-phonon q-points): 7.0 min on 16 vCPUs (AMD EPYC).", "Together these used 22 vCPU-hours."]}}